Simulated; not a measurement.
{"property": "how strain changes a hop's barrier", "host": "wurtzite GaN", "formula": "GaN", "defect": "an interstitial Pd", "symbol": "Pd_i", "method": "Plane-wave PAW DFT, in a supercell of 156 sites with one k-point away from Γ, Gaussian smearing of 0.01 eV and no symmetry, at 0 K and without vibrations, dispersion or spin–orbit coupling. The starts are the lowest form and the highest saddle of the lowest path for long-range travel that a search with elastic bands had found in r²SCAN, without strain and with an older build. r²SCAN relaxed the atoms to 0.005 eV/Å without strain, and to 0.01 at each strain of the series. The saddle, to twice those forces, came from a minimum-mode search that tested its curvature and order once but not its ends, and was mostly followed by relaxations across that mode and our own Newton steps along it. HSE06 and PBEsol each moved the atoms again, without strain. Each method has its own lattice and elastic constants, and its cutoff's middle is 570 eV in r²SCAN, 510 eV in HSE06 and 510 eV in PBEsol. Each relaxed cell was searched for lower electronic states. A strained one starts from the unstrained structure and magnetic order, so another form may come lower under strain. Dipoles come from the stress less the perfect supercell's, averaged over the defect's own symmetry.", "known_error": "This kind missed its check against measurements. The main methods missed five measured migration volumes, all small, by 93% of their mean size on average. Only one was in a host with a gap, germanium, where r²SCAN has the right sign but over twice the size. No saddle's anisotropy was checked. A migration volume can depend on the supercell's size, mostly in oxides and Ge. In r²SCAN a larger supercell changed 13 of 77 migration volumes by over 10% and 0.5 Å³, with a median of 19% among those. Ten of them were among the 32 in oxides, and two among the five in Ge.", "definitions": "Strain and stress are positive in tension. The conventional cell's a lies along x and its b in the plane of x and y, and tensors are listed as xx, yy, zz, yz, xz and xy. The elastic dipole is minus the formation energy's slope in the strain, with the atoms' chemical potentials fixed. The relaxation volume is that energy's slope in the pressure, where 1 Å³ is 6.24 meV/GPa. It's the crystal's change of volume at a fixed number of sites. An atom's listed neighbours are only its nearest, and may leave out bonds that are over about a tenth longer. The barrier is the saddle's energy over the lowest form's, which needn't lie beside it, and leaves out the defect's formation. The migration dipole is the saddle's less the mean over the lowest form's orientations, and a positive migration volume means that pressure raises the barrier. Under biaxial strain the crystal is a film on the named plane with a free face, and under uniaxial stress a bar along the named direction with free sides, both by linear elasticity. Slopes are for the printed orientation under each equivalent plane or direction. The series takes at each sign the one that lowers the energy most, as if the defect could turn, and does so for the form and the saddle separately, so it gives the easiest copy of this hop, which needn't be enough for long-range travel. The barrier's slopes hold only while a strain splits the lowest form's orientations by less than kT.", "notes": ["This charge needn't be the stable one at a given Fermi level.", "Without strain, one such path runs only within one plane, or any equivalent one, and the search found none as low that spreads further.", "At a volume change of -1.5% in r²SCAN, the lowest form may have changed its form, as an atom moved 0.32 Å.", "At a biaxial strain of -2% in r²SCAN, the lowest form may have changed its form, as an atom moved 0.32 Å and its energy is 24 meV lower than the stresses account for.", "At a uniaxial strain of +1% in r²SCAN, the lowest form may have changed its form, as an atom moved 0.32 Å and its energy is 18 meV lower than the stresses account for."], "host_crystal": {"space_group": "P6_3mc", "a_b_c_Å": {"r²SCAN": [3.184, 3.184, 5.184], "HSE06": [3.185, 3.185, 5.178], "PBEsol": [3.183, 3.183, 5.185]}, "volume_per_atom_Å3": {"r²SCAN": 11.38, "HSE06": 11.37, "PBEsol": 11.37}, "bulk_modulus_GPa": {"r²SCAN": 196, "HSE06": 199, "PBEsol": 189}, "elastic_constants_in_r²SCAN_GPa": {"C11": 362, "C12": 133, "C13": 94, "C33": 400, "C44": 98, "C66": 115}, "band_gap_eV": {"r²SCAN": 2.37, "HSE06": 3.22, "PBEsol": 1.89}, "gap_under_pressure_meV_per_GPa": {"r²SCAN": 35.7, "HSE06": 38.6, "PBEsol": 34.9}}, "lowest_form": {"charge": 0, "net_spin_μB": 0, "structure_in_r²SCAN": {"point_group_within_0.1_Å": "m", "in_words": "One Pd lies between the sites, with 2 N at 2.03 to 2.04 Å, 1 Ga at 2.17 Å, 1 N at 2.42 Å and 4 Ga at 2.43 to 2.56 Å. One Ga has 2 N at 1.84 to 1.86 Å and 1 Pd at 2.17 Å, and lies 0.59 Å from a site of Ga, which in the perfect crystal has 4 neighbours at a mean 1.95 Å. The host's other largest moves are N by 0.53 Å and N by 0.48 Å.", "nearest_atoms_Å": ["Ga 0.82 0.45 0.55", "Pd -0.82 -0.45 -0.55", "N 2.18 1.25 -0.40", "N 0.47 0.27 2.37", "N -1.65 1.41 -0.54", "N 0.41 -2.08 -0.52", "N -2.91 -1.67 -0.42", "Ga -1.28 -2.69 0.28", "Ga -2.99 0.26 0.29", "Ga -1.27 1.20 -2.43", "Ga 0.40 -1.68 -2.43"]}, "Bader_charges_and_volumes_in_r²SCAN": "Pd -0.11 e and 15.3 Å³; Ga +1.36 e and 11.0 Å³; the perfect host's Ga +1.67 e and 9.2 Å³; the perfect host's N -1.67 e and 13.6 Å³", "elastic_dipole_eV": {"r²SCAN": [28.8, 26.0, 21.9, 1.1, 1.9, 2.5], "HSE06": [29.3, 25.3, 21.8, 0.7, 2.0, 1.8], "PBEsol": [27.7, 23.5, 21.0, 0.6, 1.8, 2.2]}, "relaxation_volume_Å3": {"r²SCAN": 20.9, "HSE06": 20.5, "PBEsol": 20.4}}, "saddle": {"charge": 0, "net_spin_μB": 0, "structure_in_r²SCAN": {"point_group_within_0.1_Å": "1", "in_words": "One Pd lies between the sites, with 2 N at 2.04 to 2.18 Å, 4 Ga at 2.26 to 2.45 Å, 1 N at 2.41 Å and 2 Ga at 2.61 to 2.63 Å. One N has 1 Ga at 1.83 Å, 2 Ga at 1.98 to 2.01 Å and 1 Pd at 2.04 Å, and lies 0.57 Å from a site of N, which in the perfect crystal has 4 neighbours at a mean 1.95 Å. The host's other largest moves are Ga by 0.35 Å and Ga by 0.34 Å.", "nearest_atoms_Å": ["N 0.66 -0.52 0.58", "Pd -0.66 0.52 -0.58", "Ga 2.25 -1.40 0.75", "Ga -1.11 -1.40 0.81", "Ga 0.78 1.45 0.90", "N -1.26 2.54 -0.01", "Ga 0.56 -0.41 -2.26", "N -2.78 -0.42 0.06", "Ga -1.12 2.47 -1.99", "Ga -2.70 -0.39 -1.93", "Ga -2.74 1.48 0.70"]}, "Bader_charges_and_volumes_in_r²SCAN": "Pd -0.16 e and 14.4 Å³; N -1.53 e and 12.7 Å³", "elastic_dipole_eV": {"r²SCAN": [26.2, 23.3, 26.4, -1.4, 1.6, -1.2], "HSE06": [23.9, 23.0, 23.7, -0.4, 0.7, -0.7], "PBEsol": [24.2, 22.2, 24.5, -1.0, 0.9, -0.7]}, "relaxation_volume_Å3": {"r²SCAN": 20.6, "HSE06": 19.0, "PBEsol": 20.0}}, "hop": {"largest_moves_between_its_ends": "N by (0.0, 0.4, 0.9) Å and Pd by (0.2, -0.6, -0.8) Å", "barrier_eV": {"r²SCAN": 0.69, "HSE06": 0.63, "PBEsol": 0.64}, "migration_dipole_eV": {"r²SCAN": [-1.2, -4.2, 4.5, -1.4, 1.6, -1.2], "HSE06": [-3.4, -4.3, 1.9, -0.4, 0.7, -0.7], "PBEsol": [-1.4, -3.4, 3.4, -1.0, 0.9, -0.7]}, "migration_volume_Å3": {"r²SCAN": -0.3, "HSE06": -1.5, "PBEsol": -0.4}, "slopes_of_the_barrier": {"meV_per_%_of_biaxial_strain": {"(0 0 1)": {"r²SCAN": 75, "HSE06": 86, "PBEsol": 64}}, "meV_per_%_of_strain_under_uniaxial_stress": {"[1 0 0]": {"r²SCAN": 6, "HSE06": 24, "PBEsol": 9}, "[1 1 0]": {"r²SCAN": 48, "HSE06": 41, "PBEsol": 36}, "[0 1 0]": {"r²SCAN": 22, "HSE06": 24, "PBEsol": 20}}}, "classical_rates_with_an_assumed_prefactor_of_1e13_per_s": {"at_400_°C": {"log10_of_hops_per_s": {"r²SCAN": 7.8, "HSE06": 8.3, "PBEsol": 8.2}, "factor_at_1_GPa_of_pressure": {"r²SCAN": 1.0, "HSE06": 1.2, "PBEsol": 1.0}, "range_of_the_methods_in_decades": 0.4}, "at_1000_°C": {"log10_of_hops_per_s": {"r²SCAN": 10.3, "HSE06": 10.5, "PBEsol": 10.5}, "factor_at_1_GPa_of_pressure": {"r²SCAN": 1.0, "HSE06": 1.1, "PBEsol": 1.0}, "range_of_the_methods_in_decades": 0.2}}}, "agreement_of_the_methods": "Each of the defect's volumes and slopes has 3 methods. Of the 7 that aren't close to zero, they agree on every sign, and their range is a median 25% of the largest size.", "series_in_r²SCAN": {"hydrostatic_pressure": {"volume_change_%": [-1.5, 0.0, 1.5], "pressure_GPa": [3.05, 0.0, -2.84], "lowest_form": {"change_in_formation_energy_meV": [369, 0, -377], "mean_distance_from_Pd_to_its_2_nearest_N_Å": [2.039, 2.037, 2.043]}, "saddle": {"change_in_formation_energy_meV": [372, 0, -373], "mean_distance_from_Pd_to_its_2_nearest_N_Å": [2.141, 2.113, 2.122]}, "barrier_eV": [0.694, 0.692, 0.695]}, "biaxial_strain_on_(0 0 1)": {"strain_%": [-2.0, -1.0, 0.0, 1.0, 2.0], "stress_GPa": [-9.67, -4.67, 0.0, 4.32, 8.31], "volume_change_per_unit_strain": 1.53, "lowest_form": {"change_in_formation_energy_meV": [882, 451, 0, -439, -864], "mean_distance_from_Pd_to_its_2_nearest_N_Å": [2.022, 2.026, 2.037, 2.049, 2.061]}, "saddle": {"change_in_formation_energy_meV": [750, 373, 0, -368, -736], "mean_distance_from_Pd_to_its_2_nearest_N_Å": [2.073, 2.093, 2.113, 2.133, 2.154]}, "barrier_eV": [0.56, 0.613, 0.692, 0.762, 0.82]}, "uniaxial_stress_along_[1 0 0]_unless_another_is_named": {"strain_%": [-1.0, 0.0, 1.0], "stress_GPa": [-3.1, 0.0, 2.98], "volume_change_per_unit_strain": 0.52, "lowest_form": {"direction": ["[0 1 0]", null, "[1 0 0]"], "change_in_formation_energy_meV": [114, 0, -208], "mean_distance_from_Pd_to_its_2_nearest_N_Å": [2.029, 2.037, 2.045]}, "saddle": {"direction": ["[1 1 0]", null, "[1 0 0]"], "change_in_formation_energy_meV": [99, 0, -147], "mean_distance_from_Pd_to_its_2_nearest_N_Å": [2.114, 2.113, 2.123]}, "barrier_eV": [0.677, 0.692, 0.753]}}, "run_times": ["r²SCAN relaxation and search for lower states of the perfect supercell, in the DFT code (156 atoms): 181 s on 8 vCPUs (AMD EPYC).", "r²SCAN relaxation and search for lower states, in the DFT code, 2 runs (157 atoms): 195 to 268 s each on 8 vCPUs (AMD EPYC).", "r²SCAN relaxations and searches for lower states under strain of the perfect supercell, in the DFT code, 5 runs (156 atoms): 207 to 513 s each on 8 vCPUs (AMD EPYC).", "r²SCAN relaxations and searches for lower states under strain, in the DFT code (157 atoms): 1,763 s on 8 vCPUs (AMD EPYC).", "r²SCAN saddle search and search for lower states, in the DFT code (157 atoms): 628 s on 8 vCPUs (AMD EPYC).", "r²SCAN saddle searches and searches for lower states under strain, in the DFT code (157 atoms): 2,981 s on 8 vCPUs (Intel Xeon).", "HSE06 relaxation and search for lower states of the perfect supercell, in the DFT code (156 atoms): 30 s on one H200.", "HSE06 relaxation and search for lower states, in the DFT code (157 atoms): 29 s on one H200.", "HSE06 saddle search and search for lower states, in the DFT code (157 atoms): 73 s on one H200.", "PBEsol relaxation and search for lower states of the perfect supercell, in the DFT code (156 atoms): 77 s on 8 vCPUs (AMD EPYC).", "PBEsol relaxation and search for lower states, in the DFT code (157 atoms): 305 s on 8 vCPUs (Intel Xeon).", "PBEsol saddle search and search for lower states, in the DFT code (157 atoms): 784 s on 8 vCPUs (AMD EPYC)."]}